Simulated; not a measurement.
{"formula": "PbC12N4H10Cl2", "space_group": "P-1", "property": "Seebeck coefficient against doping and temperature", "of": {"carriers": "holes"}, "method": {"name": "Boltzmann equation at a constant relaxation time, on HSE06's bands with spin–orbit coupling, as our own script fitted them to its levels and r²SCAN's", "program": "The DFT code and BoltzTraP2 26.3.1", "known_error": "In our only tests with gaps over 1 eV in r²SCAN, on three oxides and TiCoSb, whose gaps reach 2.2 eV, it fell short of all 14 measured coefficients, typically by a third. Our checks add no k-points between the lines that a note describes, so a value can occasionally be off by several times what they show, above all where many bands cross near an edge, as in a supercell."}, "notes": ["Each mass is that of one parabolic band with as many holes and the same conductivity or Seebeck coefficient.", "The values without an axis are for grains of all orientations side by side. In so low a symmetry the axes are the conductivity's principal ones, which are found anew at each doping and temperature.", "While one sign of carrier conducts, the coefficient depends on how the relaxation time changes with energy, and not on its length. The second set of values has scattering in proportion to the density of states, which in doped crystals missed measurements by more, nearly always falling short, and sometimes had the wrong sign.", "The highest power factor is sought among the dopings of 10¹⁷ to 10²¹ per cm³ that give the coefficient the carriers' own sign, and leave the Fermi level within 0.5 eV of the gap.", "Doping only moves the Fermi level in the static crystal's bands, which is crude at 10²¹ per cm³. Phonon drag and polarons are left out, and whether the crystal can be so doped or so heated isn't calculated.", "The remaining notes are on the crystal's structure and ground state.", "Without spin–orbit coupling, the gap in r²SCAN+rVV10 of a halide of Tl or Pb is typically about 10% too narrow."], "structure": {"cell": {"a": 4.014, "b": 8.847, "c": 10.913, "alpha": 110.56, "beta": 94.69, "gamma": 90.06}, "sites": [["Pb", "1a", 0, 0, 0], ["C", "2i", 0.0352, 0.4098, 0.803], ["C", "2i", 0.0889, 0.3062, 0.8722], ["C", "2i", 0.1731, 0.6421, 0.3138], ["C", "2i", 0.243, 0.5303, 0.383], ["C", "2i", 0.2426, 0.8948, 0.2823], ["C", "2i", 0.312, 0.7992, 0.3574], ["N", "2i", 0.0476, 0.8429, 0.1688], ["N", "2i", 0.4836, 0.5612, 0.4743], ["H", "2i", 0.0927, 0.4183, 0.3524], ["H", "2i", 0.1519, 0.5298, 0.8387], ["H", "2i", 0.2478, 0.3424, 0.964], ["H", "2i", 0.3485, 0.0167, 0.3112], ["H", "2i", 0.475, 0.8431, 0.4476], ["Cl", "2i", 0.4677, 0.7859, 0.8453]], "relaxed_in": "r²SCAN+rVV10", "starting_structure": "a measured one from the Crystallography Open Database"}, "values": {"net_doping_per_cm3": [1e+18, 1e+19, 1e+20, 1e+21], "seebeck_coefficient_microvolt_per_K": {"300 K": [691, 493, 295, 99], "600 K": [736, 537, 338, 135], "900 K": [753, 554, 355, 150]}, "seebeck_coefficient_with_scattering_by_density_of_states_microvolt_per_K": {"300 K": [662, 464, 270, 99], "600 K": [776, 577, 381, 206], "900 K": [835, 636, 439, null]}, "seebeck_coefficient_by_axis_microvolt_per_K": {"best conducting": {"300 K": [692, 494, 296, 97], "600 K": [729, 531, 332, 125], "900 K": [742, 543, 344, 136]}, "second": {"300 K": [685, 487, 289, 94], "600 K": [730, 531, 332, 129], "900 K": [748, 550, 351, 149]}, "third": {"300 K": [704, 505, 309, 123], "600 K": [776, 577, 379, 184], "900 K": [799, 600, 402, 195]}}, "conductivity_over_relaxation_time_1e18_per_ohm_m_s": {"300 K": [0.0078, 0.078, 0.77, 6.4], "600 K": [0.0056, 0.056, 0.56, 4.8], "900 K": [0.0045, 0.045, 0.44, 3.9]}, "conductivity_over_relaxation_time_by_axis_1e18_per_ohm_m_s": {"best conducting": {"300 K": [0.014, 0.14, 1.4, 12], "600 K": [0.01, 0.1, 1.0, 8.4], "900 K": [0.0077, 0.077, 0.76, 6.5]}, "second": {"300 K": [0.0066, 0.066, 0.65, 5.1], "600 K": [0.0046, 0.046, 0.45, 3.8], "900 K": [0.0035, 0.035, 0.35, 3.0]}, "third": {"300 K": [0.0025, 0.025, 0.25, 2.2], "600 K": [0.0022, 0.022, 0.22, 2.1], "900 K": [0.0022, 0.022, 0.22, 2.2]}}, "fermi_level_below_the_valence_band_top_eV": {"300 K": [-0.15, -0.09, -0.03, 0.05], "600 K": [-0.35, -0.23, -0.11, 0.03], "900 K": [-0.57, -0.39, -0.21, -0.01]}, "conductivity_mass_in_electron_masses": {"300 K": [3.6, 3.6, 3.7, 4.4], "600 K": [5.0, 5.0, 5.1, 5.9], "900 K": [6.3, 6.3, 6.4, 7.2]}, "seebeck_mass_in_electron_masses": {"300 K": [4.6, 4.6, 4.5, 3.6], "600 K": [3.3, 3.3, 3.2, 2.6], "900 K": [2.5, 2.5, 2.4, 2.0]}, "highest_power_factor_over_relaxation_time_1e10_W_per_m_K2_s": {"300 K": 9.1, "600 K": 10, "900 K": 9.7}, "doping_at_that_power_factor_per_cm3": {"300 K": 4e+20, "600 K": 5e+20, "900 K": 6e+20}, "seebeck_coefficient_at_that_power_factor_microvolt_per_K": {"300 K": 184, "600 K": 194, "900 K": 200}, "gap_of_these_bands_eV": 2.77}, "ground_state": {"method": "r²SCAN+rVV10", "program": "dft", "energy_above_hull_meV_per_atom": 258, "magnetic_order": "none"}, "notes_on_the_results": {"notes": ["The bands are r²SCAN's, corrected by a fit to HSE06's own levels at 52 k-points. Near the edges the fit misses a point that is left out of it by about 12 meV, on average.", "The bands have a gap of 2.77 eV, against a gap of 1.99 eV in r²SCAN with spin–orbit coupling.", "Within 0.3 eV of their top, the valence bands have maxima at a point near k = (0.17, 0.29, −0.22) (2 valleys). Here k is in the reciprocal axes of the conventional cell. Valleys with a barrier of under 15 meV between them count as one. Where two bands cross, the interpolation can make the crossing look like a valley.", "The sums count the calculated bands' states within 1.2 eV of the band edges, with BoltzTraP2's limit on the Fermi function's argument (fd._FD_XMAX) set to 60. For the second set, our script finds the mean squared velocity at each energy in bins of 0.005 meV, on up to eight randomly shifted k-meshes.", "BoltzTraP2 interpolated the bands from 813 k-points that symmetry leaves distinct, and misses further points near the edges by about 1 meV. The crystal's lattice planes lie up to 10.2 Å apart, so each k-point near a band edge was put on a line of 12 across the zone, at right angles to those planes. As a check, the sums were repeated with lines of half as many, and with a Fourier series that is smoother from one line to the next, each time with other random shifts. That changes the given tables of Seebeck coefficients and conductivities by 5% or less, with a coefficient's size taken as at least 86 μV/K and at most 500. Any that it changes by over 5%, or doesn't give, is null, as is an axis's coefficient wherever its conductivity is. So is any mass or power factor that rests on one, or itself changes by over 10%, or whose best doping isn't settled."]}, "run_times": {"this_property": ["r²SCAN single point, 2 runs (29 atoms): 6 s (30 k-points) and 17 s (120 k-points) on 16 vCPUs (AMD EPYC).", "r²SCAN single point with band energies, 3 runs (29 atoms, 30 k-points): from 7 s (bands at 15 k-points) to 19 s (bands at 108 k-points) on 16 vCPUs (AMD EPYC), summing to 35 s.", "r²SCAN+SOC single point with band energies, 5 runs (29 atoms, 30 k-points): from 13 s (bands at 10 k-points) to 51 s (bands at 96 k-points) on 16 vCPUs (AMD EPYC), summing to 2.8 min.", "Gaussian-process model of a hybrid's correction to the bands, 4 runs: 1 s each on 4 vCPUs (Intel Xeon), summing to 4 s.", "HSE06+SOC single point with band energies, 3 runs (29 atoms, 16 k-points, light settings): from 2.3 min to 2.5 min (both of those: bands at 12 k-points) on 16 vCPUs (AMD EPYC), summing to 7.1 min.", "r²SCAN+SOC single point with band energies, 4 runs (29 atoms, 30 k-points, bands at 140 k-points): 1.8 to 2.8 min each on 16 vCPUs (Intel Xeon), summing to 9.0 min.", "BoltzTraP2, band interpolation and Boltzmann transport, 3 runs (29 atoms, 5 bands): from 9 s (408 irreducible k-points) to 15 s (813 irreducible k-points) on 4 vCPUs (AMD EPYC), summing to 39 s.", "BoltzTraP2, band interpolation and search for valleys (29 atoms, 5 bands, 259 irreducible k-points): 3 s on 4 vCPUs (AMD EPYC).", "Together these used 5.3 vCPU-hours."]}}